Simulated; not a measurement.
{"formula": "Cr3Ge", "space_group": "Pm-3n", "property": "surface energy and work function", "of": {"face": "(1 0 0)", "termination": "half a plane of Cr, with Cr2Ge at 1.17 Å beneath it as cut"}, "method": {"name": "r²SCAN on a slab", "program": "dft", "known_error": "In our r²SCAN tests on four faces of Fe and Ni, work functions were 0.25 to 1.0 eV too low, and Fe's mean surface energy matched measurement; other magnets' are untested."}, "notes": ["The slab was started in the crystal's magnetic order, and no other was tried at the face.", "The surface stress is rough: in our test on one face of a metal, it went from 0.8 to 1.9 N/m with the mesh and the thickness.", "The moments are sizes, for each element's outermost atoms, however deep those lie. Each is within a sphere whose radius is about 0.4 of its atom's shortest bond, so a change in that bond at the face changes the value by that alone.", "The cut leaves half of one plane on each side, and a face that ends in a whole plane can have very different values.", "The cut breaks 41.2 Cr–Cr (2.34 to 2.88 Å) and 27.4 Cr–Ge (2.60 to 2.63 Å) bonds per nm², for the two new faces together.", "The slab is bare and stoichiometric. A learned potential (PET-OMat) chose its cut and starting positions, from which r²SCAN relaxed it. A reconstruction may have been missed, and no other thickness was tried.", "The remaining notes are on the crystal's structure and ground state.", "r²SCAN puts the magnetic metals Cr, Fe and Co too low in energy beside many of their compounds, so one that has been made can seem unstable, most of all where that element is among its competing phases.", "r²SCAN can give a metal moments that are too large, or that the real one lacks, and can choose the wrong order."], "caution": "The crystal's structure or ground state is in some doubt; see the notes after the results.", "structure": {"cell": {"a": 4.676}, "sites": [["Cr", "6c", 0.25, 0, 0.5], ["Ge", "2a", 0, 0, 0]], "relaxed_in": "r²SCAN", "starting_structure": "a calculated one from the Materials Project", "slab": {"atoms": 48, "thickness_A": 14.0, "surface_cell": {"a": 6.59, "b": 6.64, "gamma": 90.0}}}, "values": {"surface_energy_J_per_m2": 1.57, "work_function_eV": 3.99, "tensile_surface_stress_averaged_over_directions_N_per_m": -1.9, "outer_atoms_move_out_from_slab_middle_A": {"Cr": 0.16}, "moment_within_spheres_of_topmost_atoms_μB": {"Cr": 3.49}, "their_moment_within_spheres_in_the_crystal_μB": {"Cr": 2.05}}, "ground_state": {"method": "r²SCAN", "program": "dft", "energy_above_hull_meV_per_atom": 37, "magnetic_order": "antiferromagnetic"}, "notes_on_the_results": {"notes": ["Another cut of this face gives 1.6 J/m², as the mean of its two sides.", "The remaining notes are on the crystal's structure and ground state.", "In its magnetic order, a distortion strains the crystal by up to 0.8% and shifts atoms by up to 0.01 Å, which is averaged out in the structure that is given."]}, "run_times": {"this_property": ["The learned potential PET-OMat, first guess at the structure, which DFT may not use (8 atoms): 8 s on 4 vCPUs (Intel Xeon).", "The learned potential PET-OMat, screening and relaxations of candidate slabs, 3 runs (at most 96 atoms): from 40 s (1 face) to 2.8 min (8 faces) on 16 vCPUs (AMD EPYC), summing to 4.3 min.", "r²SCAN relaxation in a fixed cell, 6 runs (spin-polarised, cell with vacuum): from 9.3 min (24 atoms, 64 k-points, 7 steps) to 2.0 h (48 atoms, 36 k-points, 9 steps) on 16 vCPUs, summing to 6.0 h.", "r²SCAN single point, 10 runs (spin-polarised): from 3.5 min (8 atoms, 2,016 k-points) to 36 min (32 atoms, 108 k-points, cell with vacuum) on 16 vCPUs, summing to 2.3 h.", "r²SCAN single point (64 atoms, 60 k-points, spin-polarised, cell with vacuum): 38 min on 32 vCPUs (AMD EPYC).", "Together these used 153 vCPU-hours.", "These runs were for 6 cuts of its faces together."]}}